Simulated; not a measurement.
{"formula": "CaAgF5", "space_group": "P-1", "property": "orbital make-up of the electronic states", "method": {"name": "r²SCAN, with Löwdin's projections of the states", "program": "our DFT code", "known_error": "In our tests on 61 crystals, our DFT code and VASP agreed within 0.05 eV on a centre and 1 point on a share nine times in ten, but another choice of orbitals often changes a share by 10 to 60% of itself, and typically moves a centre by 0.1 eV, or by 0.3 for an early metal's d and 0.7 for a metal's p."}, "notes": ["Our DFT code projects the states on free atoms' orbitals, made orthogonal by Löwdin's method, and our own script averages over energy, so counts and shares are approximate.", "A shell's centre is the mean energy of the middle 80% of its filled states, over all its element's atoms, and its marks are the means around their 10% and 90% points. Its count includes its share of the bonds, so a formally empty shell has one too.", "What a shell has below the lowest energy that is counted, as in the 2s bands of N, O and F, is left out, so its count can be short.", "Energies are from the valence-band top, and states are counted down to −12 eV. A shell may have gaps between its marks, so its centre is a mean and needn't be a level. Weight in a distant band can pull a mark far out, and the centre too.", "The shares of the highest filled and the lowest empty state are means over any states that are degenerate with them. Those within 0.3 eV can differ, since a flatter band nearby can outweigh that state.", "The rest of the states lies in shells that aren't named, such as most elements' outer s, or in no orbital, as between the atoms. Most metals' empty p shells aren't projected on, so their neighbours' counts and shares take in part of that weight.", "The empty d shell of Ca is projected on for the shares, and not for the counts.", "The d shell of Ca is wide enough to take in part of the neighbours' states, so its weight in the filled states can be too high.", "The remaining notes are on the crystal's structure and ground state.", "In our tests on oxides and fluorides of Cu or Ag that is beyond divalent, the gap in r²SCAN was typically 45 to 65% narrower than HSE06's, which may itself be too wide."], "values": {"filled_shells": {"Ag 4d": {"electrons_per_atom": 8.9, "centre_eV": -3.29, "lower_mark_eV": -5.7, "upper_mark_eV": -0.8}, "F 2p": {"electrons_per_atom": 5.6, "centre_eV": -2.08, "lower_mark_eV": -4.6, "upper_mark_eV": -0.5}}, "shares_within_0.3_eV_of_the_valence_band_top_percent": {"F 2p": 85, "Ag 4d": 12, "Ca 3d": 1, "the rest": 1}, "shares_within_0.3_eV_of_the_conduction_band_bottom_percent": {"F 2p": 53, "Ag 4d": 44, "Ca 3d": 1, "the rest": 3}, "shares_of_the_highest_filled_state_percent": {"F 2p": 79, "Ag 4d": 18, "Ca 3d": 1, "the rest": 2}, "shares_of_the_lowest_empty_state_percent": {"F 2p": 51, "Ag 4d": 44, "Ca 3d": 1, "the rest": 3}}, "structure": {"cell": {"a": 4.184, "b": 5.984, "c": 8.585, "alpha": 97.78, "beta": 97.35, "gamma": 107.8}, "sites": [["Ag", "1a", 0, 0, 0], ["Ag", "1b", 0, 0, 0.5], ["Ca", "2i", 0.0056, 0.4837, 0.2456], ["F", "2i", 0.1113, 0.7233, 0.0453], ["F", "2i", 0.1647, 0.3356, 0.4871], ["F", "2i", 0.1852, 0.9522, 0.8087], ["F", "2i", 0.2801, 0.8955, 0.3644], ["F", "2i", 0.4609, 0.4089, 0.1917]], "relaxed_in": "r²SCAN", "starting_structure": "a calculated one from the Alexandria database"}, "ground_state": {"method": "r²SCAN", "program": "our DFT code", "energy_above_hull_meV_per_atom": 60, "magnetic_order": "none"}, "run_times": {"this_property": ["Our DFT code, r²SCAN single point with density of states, 2 runs (14 atoms, 105 k-points, 980-point k-mesh for the density of states): 34 to 43 s each on 16 vCPUs (AMD EPYC).", "Of these, the runs added for the analysis of the shells (methods run: r²SCAN) used 9.1 vCPU-minutes.", "Of these, the runs added for the analysis of the band edges (methods run: r²SCAN) used 11 vCPU-minutes.", "A calculation may also rest on runs that weren't added for it."]}}